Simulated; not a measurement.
{"formula": "Rb2CO3", "space_group": "P2_1/c", "property": "relaxed structure and ground state", "method": {"name": "r²SCAN0", "program": "dft", "in_general": "The crystal is relaxed with density functional theory in a plane-wave PAW code, using r²SCAN0, a hybrid of r²SCAN with a quarter of exact exchange, with spin. DFT starts from a learned potential's guess (PET-MAD or PET-OMat) where that lies near the starting structure, and from the starting structure too where the guess goes far. A few collinear magnetic orders are tried wherever a moment survives, and the relaxation keeps the starting symmetry unless such an order lowers it. All this is at 0 K, for perfectly ordered crystals, without zero-point energy, spin–orbit coupling, a Hubbard U or long-range dispersion forces. Here r²SCAN relaxes each crystal first and searches its magnetic orders. r²SCAN0 then relaxes it again on a coarser k-mesh, and its energy is corrected to the usual mesh by the change that r²SCAN shows between the two. In HSE06, where we tested it, that leaves an error of about 2 meV per atom in an insulator, and up to 20 in a metal. Where both functionals give a crystal no moments and a gap of over 0.15 eV, and r²SCAN shows that the coarser mesh displaces its structure, that is corrected in the same way."}, "values": {"volume_Å3_per_atom": 17.79, "density_g_per_cm3": 3.59, "formation_energy_eV_per_atom": -1.894, "band_gap_eV": 6.35, "least_direct_gap_eV": 6.35, "magnetic_order": "none"}, "structure": {"cell": {"a": 5.84, "b": 9.998, "c": 7.384, "beta": 98.02}, "sites": [["Rb", "4e", 0.2375, 0.2263, 0.4749], ["Rb", "4e", 0.2593, 0.5823, 0.3103], ["C", "4e", 0.2518, 0.5826, 0.7402], ["O", "4e", 0.0876, 0.6339, 0.8149], ["O", "4e", 0.2387, 0.0391, 0.1845], ["O", "4e", 0.4298, 0.6525, 0.7176]], "relaxed_in": "r²SCAN0", "starting_structure": "a measured one from the Crystallography Open Database", "before_relaxation": {"space_group": "P2_1/c", "cell": {"a": 5.875, "b": 10.129, "c": 7.307, "beta": 97.29}, "sites": [["Rb", "4e", 0.2386, 0.2344, 0.4765], ["Rb", "4e", 0.2568, 0.5824, 0.2965], ["C", "4e", 0.2623, 0.5824, 0.7557], ["O", "4e", 0.1015, 0.6343, 0.8344], ["O", "4e", 0.2449, 0.0373, 0.1994], ["O", "4e", 0.4406, 0.6501, 0.7333]]}}, "measured": ["Measured at an unlisted temperature: a = 5.875 Å, b = 10.129 Å, c = 7.307 Å and β = 97.29° (Chemistry - A European Journal 11, 1119, 2005; COD 1536449). The relaxed volume is 1.0% smaller. In the measured cell, the relaxed fractional coordinates put every atom within 0.16 Å of its measured place."], "notes_on_the_results": {"notes": ["Relaxed Rb₂CO₃: space group P2_1/c, 24 atoms in the primitive cell, 17.79 Å³ per atom, 3.59 g/cm³", "Neighbours: Rb1 has 6 O at 2.77 to 3.00 Å [RbO₆ octahedron, angles 80 to 111°]. Rb2 has 9 O (8 at 2.95 to 3.11 and 1 at 3.69 Å), 4 C at 3.18 to 3.39 Å and 3 Rb (1 at 3.64, 1 at 3.68 and 1 at 3.77 Å) [1 more O at 4.02 Å]. C has 3 O at 1.28 Å and 1 Rb at 3.18 Å. O1 has 1 C at 1.28 Å and 5 Rb (4 at 2.77 to 3.02 and 1 at 3.69 Å). O2 has 1 C at 1.28 Å and 5 Rb at 2.81 to 3.04 Å. O3 has 1 C at 1.28 Å and 5 Rb at 2.83 to 3.11 Å.", "DFT ends in this structure both from the starting structure and from a learned potential's guess. Those two relaxations were in r²SCAN, from whose result r²SCAN0 went on.", "Formation energy: −1.894 eV per atom, from bcc Rb (space group Im-3m), graphite (space group P6_3/mmc) and O₂ molecules.", "Magnetism: no moments.", "r²SCAN had relaxed the crystal to 17.97 Å³ per atom.", "Band gap (r²SCAN0): 6.35 eV, direct, at Γ. On this structure r²SCAN's gap is 4.13 eV, and direct."]}, "run_times": {"this_calculation": ["r²SCAN single point, 3 runs (24 atoms): from 9 s (24 k-points, spin-polarised) to 21 s (90 k-points) on 16 vCPUs, summing to 42 s.", "r²SCAN single point, 2 runs (24 atoms): 9 s (8 k-points) and 14 s (24 k-points, spin-polarised) on 4 vCPUs.", "r²SCAN relaxation, 2 runs (24 atoms): 9 s (20 k-points, 5 steps) and 11 s (24 k-points, 7 steps) on 16 vCPUs (AMD EPYC).", "r²SCAN0 relaxation (24 atoms, 8 k-points, 5 steps): 64 s on 16 vCPUs (Intel Xeon).", "r²SCAN single point with band energies, 2 runs (24 atoms, 24 k-points): 11 s (bands at 21 k-points) and 14 s (bands at 80 k-points) on 16 vCPUs.", "r²SCAN0 single point with band energies (24 atoms, 12 k-points, bands at 1 k-point): 17 s on 16 vCPUs (AMD EPYC).", "Together these used 46 vCPU-minutes."]}}